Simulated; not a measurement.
{"formula": "RbScSnCl6", "space_group": "P312", "property": "effective masses", "method": {"name": "r²SCAN+rVV10 without spin–orbit coupling or phonons, as the bare bands' conductivity masses, averaged over each edge's carriers at 300 K", "program": "The DFT code and BoltzTraP2 26.3.1"}, "notes": ["A carrier's mass is the harmonic mean over directions.", "The distance to the next band is the least at one k-point, among the states within 0.1 eV of the edge.", "A density-of-states mass gives the effective density of states at 300 K, and can lie under the conductivity mass where a band isn't parabolic.", "Spin–orbit coupling on its heavy atoms can change the masses markedly.", "Values are capped at 50 mₑ. A heavier mass is only rough, and the interpolation's noise can make it far too light.", "Coordinates of k are in the reciprocal axes of the conventional cell.", "The remaining notes are on the crystal's structure and ground state.", "The gap of a halide in r²SCAN+rVV10 is typically 25 to 35% too narrow, by our tests."], "caution": "Some of these results are doubtful; see the notes after them.", "values": {"electron_mass_mₑ": "over 50", "electron_masses_by_direction_mₑ": {"in the ab plane": "over 50", "along c": 43}, "electron_density_of_states_mass_mₑ": 35, "effective_density_of_conduction_states_at_300_K_per_cm3": 5.2e+21, "conduction_bottom_at": "near k = (0.33, −0.17, 0.11)", "distance_to_the_next_conduction_band_eV": 0.0, "hole_mass_mₑ": 9.7, "hole_masses_by_direction_mₑ": {"in the ab plane": 8.6, "along c": 13}, "hole_density_of_states_mass_mₑ": 9.3, "effective_density_of_valence_states_at_300_K_per_cm3": 7.1e+20, "valence_top_at": "near k = (0.67, −0.33, 0.28)", "distance_to_the_next_valence_band_eV": 1.44}, "structure": {"cell": {"a": 7.024, "c": 6.703}, "sites": [["Rb", "1a", 0, 0, 0], ["Sc", "1d", "1/3", "2/3", 0.5], ["Sn", "1f", "2/3", "1/3", 0.5], ["Cl", "6l", 0.0348, 0.3887, 0.2827]], "relaxed_in": "r²SCAN+rVV10", "starting_structure": "a calculated one from the Alexandria database"}, "ground_state": {"method": "r²SCAN+rVV10", "program": "dft", "energy_above_hull_meV_per_atom": 44, "magnetic_order": "none"}, "notes_on_the_results": {"notes": ["Electrons, whose edge lies at a point near k = (0.33, −0.17, 0.11): 56 mₑ in the ab plane and 43.3 along c, with a harmonic mean of 51. Their density-of-states mass, with all bands and valleys, is 35.0 mₑ. At the edge's own wavevector, the next band lies 0.06 eV higher. Among the states within 0.1 eV of the edge, that vertical distance falls to zero."], "on_the_method": {"known_error": "We have no test on bands as narrow as its electrons' and holes', whose masses depend strongly on the functional, and whose real carriers often hop as small polarons."}}, "run_times": {"this_property": ["r²SCAN+rVV10 single point with band energies, 2 runs (9 atoms, 4×4×4 k-mesh): 13 s (bands at 2 k-points) and 23 s (bands at 34 k-points) on 4 vCPUs (Intel Xeon).", "r²SCAN+rVV10 single point with band energies, 3 runs (9 atoms, 4×4×4 k-mesh): from 10 s (bands at 157 k-points) to 39 s (bands at 320 k-points) on 16 vCPUs, summing to 61 s.", "BoltzTraP2, band interpolation and Boltzmann transport (9 atoms, 4 bands, 151 irreducible k-points): 4 s on 4 vCPUs (AMD EPYC).", "Together these used 19 vCPU-minutes."]}}